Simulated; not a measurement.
{"formula": "Y4In3", "space_group": "R-3", "property": "altermagnetism and spin splitting", "method": {"name": "r²SCAN", "program": "dft", "known_error": "Its classing of a given order agreed with a second analysis for all 137 antiferromagnets in our tests, so it is as sure as the calculated order and structure."}, "notes": ["The remaining notes are on the crystal's structure and ground state.", "r²SCAN can give a metal moments that are too large, or that the real one lacks, and can choose the wrong order."], "values": {"is_altermagnet": false, "largest_spin_moment_within_a_sphere_μB": 0.54}, "structure": {"cell": {"a": 14.186, "c": 6.623}, "sites": [["Y", "3a", 0, 0, 0], ["Y", "3b", 0, 0, 0.5], ["Y", "18f", 0.0529, 0.2516, 0.1802], ["In", "18f", 0.049, 0.225, 0.7007]], "relaxed_in": "r²SCAN", "starting_structure": "a calculated one from the Alexandria database"}, "ground_state": {"method": "r²SCAN", "program": "dft", "energy_above_hull_meV_per_atom": 55, "magnetic_order": "antiferromagnetic"}, "notes_on_the_results": {"notes": ["In the calculated order, spins are opposed in all of the Y1–Y1 pairs at 6.62 Å and in all at 8.48 Å. An element's sites are numbered as they come in the structure. The real crystal's pattern can be another.", "It isn't an altermagnet, since a translation takes one spin's atoms to the other's, which makes the two spins' bands the same at every k-point. None of the orders that were searched is one."]}}